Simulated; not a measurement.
{"title": "Dissociative adsorption, on bare monoclinic ZrO₂(-111): Hf(NEtMe)₄ dissociates at its bond to NEtMe", "sort": "dissociative adsorption", "process": "Steps of this sort occur in chemical vapour and atomic layer deposition. These molecules and this surface are one of many combinations that were calculated for comparison, and need not be a working process.", "equation": "Hf(NEtMe)₄ → Hf(NEtMe)₃* + NEtMe*", "notation": "A star marks what is bound to the surface. NEtMe is ethylmethylamido.", "surface": "bare monoclinic ZrO₂(-111)", "molecules": ["Hf(NEtMe)₄, tetrakis(ethylmethylamido)hafnium (TEMAH)"], "series": [{"series": "on several surfaces: Hf(NEtMe)₄ dissociates at its bond to NEtMe", "what_changes": "the surface", "here": "bare monoclinic ZrO₂(-111)"}, {"series": "on bare monoclinic ZrO₂(-111): HfL₄ dissociates at its bond to L", "what_changes": "the ligand L", "here": "NEtMe"}], "method": {"slab": "The slab was cut from the bulk crystal, with 3 trilayers, of which the lowest is held. Its back is bare and relaxed. The cell has r²SCAN+rVV10's own lattice constants. For this record DFT relaxed all but the 36 held atoms of the slab's 108 (Zr₃₆O₇₂), in a periodic cell of 11.97 by 12.18 Å at 114° (1.33 nm²) that is 27.5 Å high.", "dft": "Plane-wave PAW DFT in our DFT code, with a cutoff of 540 eV (around which the plane waves fade out), the Γ point alone, Gaussian smearing of 0.01 eV and a dipole correction. Each gas is one molecule in a box, at the same cutoff. Structures were converged on r²SCAN+rVV10's own forces, to 0.03 eV/Å unless a doubt says otherwise, by our optimiser, in which a learned potential only chooses the next point. Each energy is then a single point with a search for lower electronic states, magnetic ones included. The values in HSE06-D3(BJ), rev-vdW-DF2, RPBE and ωB97M-V are such single points on r²SCAN+rVV10's structures, and not those methods' own minima or saddles. RPBE has no dispersion term, so can put a state that dispersion binds, as it does a large adsorbed molecule, far too high.", "search": "Paths were searched with the potential PET-MAD (PET-MAD-S 1.6, learned from r²SCAN without spin), with D3(BJ) added. From 16 choices of reacting atoms it relaxed 224 poses with the bonds half made, tried to climb from 32 of them to saddles, and drove the bonds from 20 other starts, and found 10 paths, repeats included. The choices were of these sorts: with the molecule's Hf brought to an O atom bonded to two Zr, and its N to a Zr atom bonded to six O, across the bond between those; with the molecule's Hf brought to an O atom bonded to two Zr, and its N to a Zr atom bonded to six O; with the molecule's Hf brought to an O atom bonded to three Zr, and its N to a Zr atom bonded to six O, across the bond between those; with the molecule's Hf brought to an O atom bonded to three Zr, and its N to a Zr atom bonded to six O; with the molecule's Hf brought to an O atom bonded to four Zr, and its N to a Zr atom bonded to six O; with the molecule's Hf brought to an O atom bonded to four Zr, and its N to a Zr atom bonded to six O, across the bond between those. A second learned potential made 181 further searches for saddles and relaxed 200 poses of the adsorbed gas. The path that is given began as the second potential's proposal. 3 of the lowest paths were then tried in DFT. The record gives one that runs downhill from the gas if there is one, and otherwise the lowest, preferring those without side reactions. Each saddle has a negative curvature in DFT, and was followed down on both sides. A lower path, or another reaction altogether, may exist. Any barrier between the gas and the path's start wasn't searched for in DFT.", "warnings": "The optimiser's points go through the program's interface for dynamics, which can warn of a trajectory's energy whenever the search jumps to an unrelated structure. A real change of electronic state at a given structure shows against its single point, and is then listed as a doubt."}, "known_errors": ["This sort of step missed our check against measurements. Against 2 measured activation energies of water's and methanol's sticking on Si(001), with zero-point terms added, r²SCAN+rVV10 was off by 0.45 eV on average (123% of their mean size), and too low in each. On the same structures the error was 0.27 eV (74%) in HSE06-D3(BJ), 0.33 eV (92%) in rev-vdW-DF2, 0.15 eV (40%) in RPBE. An apparent activation energy of sticking is only a rough measure of the saddle's energy from the gas. No precursor was checked.", "In 97 random steps of this kind, searched with one potential, a second search with twice the tries found a path more than 0.1 eV lower, or one with no barrier, in 16, where barriers averaged 0.9 eV. Three slower ones hadn't ended, and neither search can find a mechanism that wasn't among its routes.", "On our structures, mostly of non-metals, VASP's single points repeated 133 of r²SCAN+rVV10's barriers to 0.008 eV on average (1% of their mean size), and 159 reaction energies to 0.012 eV (1%). A finer k-mesh moved such values by under 0.01 eV on average (under 1%), and by 0.17 eV at most.", "Energies are electronic ones, extrapolated to no smearing, with no zero-point, thermal or entropy terms and no spin–orbit coupling. They hold for this slab and coverage, and the slab's size wasn't varied for this case."], "doubts": ["Some of these results are doubtful; see the notes after them."], "reacting_bonds": {"site_and_mechanism": "with the molecule's Hf brought to an O atom bonded to two Zr, and its N to a Zr atom bonded to six O, across the bond between those", "bonds_to_form": ["Hf109–O107", "N124–Zr97"], "bonds_to_break": ["Hf109–N124"], "bonds_free_to_break_or_stay": ["O107–Zr97"]}, "outcome": "One saddle was found on the path.", "values": [{"quantity": "barrier", "definition": "The energy of the saddle less that of the adsorbed complex. The path itself starts 0.18 eV above the latter, and no barrier between those two was calculated.", "eV": null}, {"quantity": "saddle's energy from the gas", "definition": "The energy of the saddle less that of the reactants apart. It's negative where the saddle lies below the gas's level.", "eV": {"r²SCAN+rVV10": -2.63, "HSE06-D3(BJ)": -2.95, "rev-vdW-DF2": -2.06, "RPBE": 1.34, "ωB97M-V": -2.89}, "agreement": "The slab's 4 methods with dispersion agree on the sign, and span 0.89 eV, or 34% of r²SCAN+rVV10's value. RPBE, without dispersion, has the opposite sign to r²SCAN+rVV10."}, {"quantity": "reverse barrier", "definition": "The energy of the saddle less that of the path's end.", "eV": null}, {"quantity": "largest rise", "definition": "Each method's own largest rise from one state to a later one, between the reactants and the products, among the states that it calculated. In r²SCAN+rVV10 it's from the adsorbed complex to the saddle.", "eV": null}, {"quantity": "adsorption energy", "definition": "The energy of the adsorbed complex less that of the reactants apart. It's negative where the gas binds, before it reacts. Only places near the reacting sites were searched.", "eV": {"r²SCAN+rVV10": -3.46, "HSE06-D3(BJ)": -3.8, "rev-vdW-DF2": -2.81, "RPBE": 0.62, "ωB97M-V": -3.88}, "agreement": "The slab's 4 methods with dispersion agree on the sign, and span 1.07 eV, or 31% of r²SCAN+rVV10's value. RPBE, without dispersion, has the opposite sign to r²SCAN+rVV10."}, {"quantity": "reaction energy", "definition": "The energy of the path's end less that of the reactants apart. It's negative where the step releases energy. The product is the minimum in which this path ends, and may not be the lowest.", "eV": {"r²SCAN+rVV10": -2.92, "HSE06-D3(BJ)": -3.24, "rev-vdW-DF2": -2.32, "RPBE": 1.14, "ωB97M-V": -3.24}, "agreement": "The slab's 4 methods with dispersion agree on the sign, and span 0.92 eV, or 32% of r²SCAN+rVV10's value. RPBE, without dispersion, has the opposite sign to r²SCAN+rVV10."}, {"quantity": "reaction energy to the lowest product found", "definition": "The same equation's energy, to the lowest product of a separate search over sites and conformers, which a learned potential proposed and DFT relaxed. No path to that product was calculated. This case's series take this value. Its route or site, before it relaxed: with the molecule's Hf brought to an O atom bonded to two Zr, and its N to a Zr atom bonded to six O. In it Zr92 is bonded to N124, O104, O85, O95, O80, O102 and O71; O107 is bonded to Hf109, Zr83 and Zr97; Hf109 is bonded to O107, N136, O86, N148, N112 and O100; N124 is bonded to C123, C125 and Zr92.", "eV": {"r²SCAN+rVV10": -3.85, "HSE06-D3(BJ)": -4.34, "rev-vdW-DF2": -3.21, "RPBE": 0.22, "ωB97M-V": -4.23}, "agreement": "The slab's 4 methods with dispersion agree on the sign, and span 1.13 eV, or 29% of r²SCAN+rVV10's value. RPBE, without dispersion, has the opposite sign to r²SCAN+rVV10."}], "notes": ["No rate is given, since the barrier or the vibrations that were calculated don't support one."], "states": {"about": "All of these are r²SCAN+rVV10's, unless a key names another method. An atom's number is its place in the cell, and a bonded neighbour is any atom within about 1.3 times the sum of the covalent radii, which at a saddle can be a mere contact. Energies count from the surface before the step, with any arriving gas far away. An imaginary wavenumber is from DFT's curvature along a direction that the optimiser's model gave, so its size is a lower limit. A slab's gap and edges are those of the whole thin slab at its k-points, surface states and underside included, so they aren't the material's own. Where a molecule has no bound empty level, its LUMO is a state of its box. The dipole is the whole cell's, and is positive where its positive end is on top.", "in_order": [{"state": "the surface before the step", "is": "a minimum", "lengths_Å": {"O107–Zr97": 1.98}, "bonded_neighbours_Å": {"Zr97": "O107 1.98, O73 2.00, O94 2.13, O76 2.26, O103 2.27, O100 2.28", "O107": "Zr97 1.98, Zr83 1.98"}, "bader_charges_e": {"Zr97": 2.65, "O107": -1.21}, "gap_eV": {"r²SCAN+rVV10": 4.17, "HSE06-D3(BJ)": 5.26}, "band_edges_from_the_vacuum_eV": {"r²SCAN+rVV10": {"highest_filled": -6.88, "lowest_empty": -2.71}, "HSE06-D3(BJ)": {"highest_filled": -7.57, "lowest_empty": -2.31}}, "dipole_e_Å": 0.0}, {"state": "the arriving gas", "is": "a molecule of HfC₁₂H₃₂N₄", "lengths_Å": {"Hf109–N124": 2.03}, "bonded_neighbours_Å": {"Hf109": "N124 2.03, N112 2.04, N148 2.05, N136 2.05", "N124": "C123 1.45, C125 1.45, Hf109 2.03"}, "bader_charges_e": {"Hf109": 2.41, "N124": -1.27}, "homo_lumo_gap_eV": {"r²SCAN+rVV10": 4.32, "HSE06-D3(BJ)": 4.78}}, {"state": "the adsorbed complex", "is": "a minimum off the path, the lowest that was found with the gas whole, which may lie at another site", "energy_eV": -3.46, "lengths_Å": {"Hf109–N124": 2.09, "Hf109–O107": 2.17, "N148–Zr97": 2.33}, "bonded_neighbours_Å": {"Zr97": "O94 2.07, O73 2.10, O107 2.17, O76 2.17, O103 2.18, O100 2.38, N148 2.33", "O107": "Zr83 2.08, Zr97 2.17, Hf109 2.17", "Hf109": "N136 2.06, N124 2.09, N148 2.22, N112 2.31, O107 2.17, O100 2.33", "N124": "C125 1.45, C123 1.46, Hf109 2.09", "N148": "C149 1.46, C147 1.47, Hf109 2.22, Zr97 2.33"}, "bader_charges_e": {"Zr97": 2.65, "O107": -1.32, "Hf109": 2.55, "N124": -1.24, "N148": -1.27, "sum over the atoms from the gas": 0.08}, "gap_eV": {"r²SCAN+rVV10": 2.44, "HSE06-D3(BJ)": 3.36}, "dipole_e_Å": 0.37, "other_bonds_since_the_reactants": "Zr93–N112, Zr97–N148 and O100–Hf109 formed"}, {"state": "the path's start", "is": "a minimum", "energy_eV": -3.28, "lengths_Å": {"Hf109–O107": 2.12, "N124–Zr97": 2.28, "Hf109–N124": 2.33, "O107–Zr97": 2.25}, "other_bonds_since_the_reactants": "Zr89–N136 and O94–Hf109 formed"}, {"state": "the saddle", "is": "a saddle", "energy_eV": -2.63, "lengths_Å": {"Hf109–O107": 2.08, "N124–Zr97": 2.22, "Hf109–N124": 3.56, "O107–Zr97": 2.18}, "angles_deg": {"N124–Hf109–O107": 63, "Zr97–O107–Hf109": 97, "Hf109–N124–Zr97": 62, "O107–Zr97–N124": 94}, "imaginary_wavenumber_per_cm": 83, "bonded_neighbours_Å": {"Zr97": "O73 2.13, O76 2.14, O103 2.16, O100 2.18, O107 2.18, O94 2.35, N124 2.22", "O107": "Hf109 2.08, Zr83 2.12, Zr97 2.18", "Hf109": "N148 2.06, N112 2.08, N136 2.11, O107 2.08, O94 2.21", "N124": "C123 1.47, C125 1.47, Zr97 2.22"}, "bader_charges_e": {"Zr97": 2.62, "O107": -1.33, "Hf109": 2.5, "N124": -1.23, "sum over the atoms from the gas": 0.12}, "gap_eV": {"r²SCAN+rVV10": 2.73, "HSE06-D3(BJ)": 3.64}, "dipole_e_Å": 0.57, "other_bonds_since_the_reactants": "Zr89–N136 and O94–Hf109 formed"}, {"state": "the path's end", "is": "a minimum", "energy_eV": -2.92, "lengths_Å": {"Hf109–O107": 2.05, "N124–Zr97": 2.55, "Hf109–N124": 4.48, "O107–Zr97": 2.16}, "bonded_neighbours_Å": {"Zr97": "O73 2.07, O100 2.12, O76 2.13, O107 2.16, O103 2.18, O94 2.37, N124 2.55", "O107": "Hf109 2.05, Zr97 2.16, Zr83 2.17", "Hf109": "N112 2.04, N148 2.05, N136 2.19, O107 2.05, O94 2.20", "N124": "C123 1.47, C125 1.49, Zr90 2.28, Zr97 2.55"}, "bader_charges_e": {"Zr97": 2.64, "O107": -1.33, "Hf109": 2.49, "N124": -1.23, "sum over the atoms from the gas": 0.08}, "gap_eV": {"r²SCAN+rVV10": 2.94, "HSE06-D3(BJ)": 3.88}, "dipole_e_Å": 0.67, "other_bonds_since_the_reactants": "Zr89–N136, Zr90–N124 and O94–Hf109 formed"}]}, "structures": {"about": "Positions in Å of the reacting groups and the atoms that hold them, with the vacuum along +z. The slab is periodic in its plane, so two bonded atoms may be printed a cell apart. The minima and saddles are r²SCAN+rVV10's.", "the path's start": "O73 0.41 10.16 12.39; O76 -2.38 11.05 12.66; Zr83 2.14 9.26 13.35; Zr89 2.79 13.16 13.54; Zr90 -3.63 9.46 13.33; O94 0.76 12.68 14.26; Zr97 -0.67 10.96 13.98; O100 -1.71 9.02 14.14; O103 -1.69 12.87 14.26; O107 1.26 10.27 14.90; Hf109 1.14 11.77 16.39; C110 0.14 14.36 19.61; C111 -0.44 13.45 18.53; N112 0.28 13.48 17.26; C113 -0.03 14.70 16.56; H114 1.14 14.04 19.91; H115 0.21 15.39 19.28; H116 -0.49 14.34 20.50; H117 -1.49 13.73 18.37; H118 -0.47 12.42 18.91; H119 0.68 14.90 15.75; H120 -1.08 14.70 16.18; H121 0.04 15.60 17.18; C122 -3.49 10.83 16.43; C123 -2.15 11.44 16.84; N124 -0.97 10.80 16.23; C125 -0.83 9.45 16.80; H126 -3.54 9.75 16.61; H127 -3.71 11.04 15.38; H128 -4.30 11.30 16.98; H129 -2.16 12.49 16.58; H130 -2.07 11.36 17.93; H131 -0.70 9.51 17.89; H132 0.03 8.94 16.37; H133 -1.71 8.83 16.59; C134 3.61 14.33 17.83; C135 3.42 14.11 16.33; N136 3.09 12.76 15.90; C137 4.16 11.84 16.34; H138 4.49 13.81 18.20; H139 2.73 13.97 18.37; H140 3.73 15.39 18.03; H141 2.66 14.81 15.98; H142 4.38 14.43 15.86; H143 3.98 10.84 15.93; H144 4.15 11.71 17.43; H145 5.15 12.21 16.04; C146 3.20 11.03 20.07; C147 1.83 10.99 19.39; N148 1.84 10.65 17.97; C149 2.39 9.32 17.75; H150 3.09 11.31 21.11; H151 3.86 11.76 19.59; H152 3.70 10.06 20.04; H153 1.38 11.97 19.51; H154 1.20 10.27 19.93; H155 1.88 8.58 18.38; H156 3.47 9.27 17.99; H157 2.28 9.03 16.71", "the saddle": "O73 0.43 10.20 12.37; O76 -2.40 11.06 12.62; Zr83 2.11 9.25 13.36; Zr89 2.80 13.17 13.51; Zr90 -3.57 9.47 13.40; O94 0.82 12.67 14.31; Zr97 -0.75 10.96 13.97; O100 -1.56 8.94 13.88; O103 -1.66 12.90 14.19; O107 1.04 10.20 14.94; Hf109 1.30 11.77 16.27; C110 0.14 13.81 19.75; C111 -0.48 12.99 18.63; N112 0.15 13.15 17.32; C113 -0.23 14.42 16.73; H114 1.16 13.49 19.96; H115 0.16 14.88 19.52; H116 -0.44 13.68 20.67; H117 -1.55 13.26 18.56; H118 -0.45 11.93 18.90; H119 0.48 14.74 15.95; H120 -1.26 14.41 16.32; H121 -0.21 15.25 17.45; C122 -4.22 11.05 16.91; C123 -2.81 11.54 16.57; N124 -2.03 10.61 15.75; C125 -1.84 9.38 16.52; H126 -4.20 10.15 17.53; H127 -4.78 10.82 16.00; H128 -4.76 11.83 17.45; H129 -2.89 12.50 16.06; H130 -2.29 11.72 17.51; H131 -1.68 9.62 17.58; H132 -0.95 8.84 16.19; H133 -2.69 8.69 16.48; C134 3.34 14.63 17.82; C135 3.32 14.23 16.35; N136 3.12 12.81 16.05; C137 4.27 12.03 16.55; H138 4.14 14.13 18.37; H139 2.39 14.38 18.28; H140 3.49 15.71 17.89; H141 2.56 14.82 15.84; H142 4.30 14.54 15.92; H143 4.19 10.98 16.23; H144 4.29 12.01 17.65; H145 5.21 12.45 16.20; C146 3.37 10.21 19.60; C147 2.10 10.85 19.03; N148 1.69 10.36 17.72; C149 1.59 8.92 17.67; H150 3.68 10.75 20.50; H151 4.19 10.23 18.88; H152 3.19 9.17 19.89; H153 2.26 11.94 18.96; H154 1.29 10.71 19.76; H155 0.91 8.54 18.45; H156 2.56 8.43 17.82; H157 1.21 8.61 16.70", "the path's end": "O73 0.45 10.28 12.38; O76 -2.38 11.06 12.63; Zr83 2.14 9.25 13.33; Zr89 2.81 13.21 13.51; Zr90 -3.55 9.49 13.51; O94 0.85 12.66 14.32; Zr97 -0.72 10.93 13.96; O100 -1.44 8.94 13.83; O103 -1.63 12.89 14.24; O107 1.03 10.17 14.96; Hf109 1.49 11.73 16.21; C110 -0.22 12.23 19.93; C111 -0.45 11.51 18.60; N112 -0.06 12.27 17.42; C113 -0.80 13.52 17.30; H114 0.82 12.54 20.03; H115 -0.86 13.10 20.04; H116 -0.45 11.55 20.76; H117 -1.52 11.25 18.54; H118 0.09 10.56 18.60; H119 -0.55 14.02 16.36; H120 -1.88 13.36 17.30; H121 -0.55 14.22 18.11; C122 -4.76 10.90 16.79; C123 -3.38 11.30 16.28; N124 -2.69 10.31 15.45; C125 -2.39 9.12 16.29; H126 -4.74 10.01 17.43; H127 -5.44 10.68 15.97; H128 -5.18 11.73 17.37; H129 -3.48 12.24 15.76; H130 -2.76 11.52 17.16; H131 -2.58 9.35 17.35; H132 -1.35 8.81 16.21; H133 -3.02 8.24 16.06; C134 2.21 14.96 17.91; C135 2.34 14.71 16.42; N136 2.91 13.39 16.02; C137 4.21 13.26 16.67; H138 3.18 15.10 18.40; H139 1.69 14.14 18.41; H140 1.64 15.88 18.07; H141 1.37 14.84 15.95; H142 2.97 15.51 16.00; H143 4.71 12.34 16.37; H144 4.13 13.26 17.76; H145 4.88 14.10 16.41; C146 4.31 10.62 19.11; C147 2.86 10.88 18.73; N148 2.47 10.38 17.41; C149 2.64 8.94 17.31; H150 4.54 11.10 20.06; H151 4.99 10.99 18.35; H152 4.50 9.55 19.23; H153 2.67 11.96 18.76; H154 2.21 10.43 19.50; H155 2.23 8.44 18.20; H156 3.69 8.64 17.21; H157 2.10 8.57 16.44"}, "notes_on_the_results": {"doubts": ["Another proposed path, which might be lower, came to nothing in DFT. The path has a hump, at which no saddle was found.", "In the saddle the molecule comes within 2.4 Å of its periodic image, so the values are those of a crowded layer."]}, "run_times": ["search for the step's paths with the learned potential PET-MAD and D3(BJ) (157 atoms): 7,614 s on 16 vCPUs (AMD EPYC).", "first guesses at the step's saddles with the learned potential PET-MAD and D3(BJ) (157 atoms): 916 s on 16 vCPUs (AMD EPYC).", "searches for saddles and their ends with a learned potential, and not DFT, 3 runs (157 atoms): 35 to 392 s each on one shared H100.", "turning groups about their bonds, with no energies: 5 s on 4 vCPUs (AMD EPYC).", "relaxations with a learned potential, and not DFT, 2 runs (157 atoms): 48 to 68 s each on one shared H100.", "checks of the proposed structures with the learned potential PET-MAD and D3(BJ), 2 runs (157 atoms): 61 to 386 s each on 8 vCPUs (AMD EPYC, Intel Xeon).", "r²SCAN+rVV10 relaxation in our DFT code, with the learned potential PET-MAD choosing the steps, 9 runs (108 to 157 atoms): 50 to 170 s each on 16 vCPUs (AMD EPYC, Intel Xeon).", "r²SCAN+rVV10 single point in our DFT code, with a search for lower electronic states, 12 runs (108 to 157 atoms): 99 to 197 s each on 16 vCPUs (AMD EPYC, Intel Xeon).", "r²SCAN+rVV10 relaxation of a molecule in our DFT code, with the learned potential PET-MAD choosing the steps (49 atoms): 60 s on 16 vCPUs (AMD EPYC).", "r²SCAN+rVV10 single point of a molecule in our DFT code, with a search for lower electronic states (49 atoms): 68 s on 16 vCPUs (AMD EPYC).", "r²SCAN+rVV10 search for saddles and their ends in our DFT code, with the learned potential PET-MAD choosing the steps (157 atoms): 7,095 s on 16 vCPUs (AMD EPYC).", "search for the lowest product with the learned potential PET-MAD and D3(BJ) (157 atoms): 1,527 s on 16 vCPUs (AMD EPYC).", "rev-vdW-DF2 single point in our DFT code, with a search for lower electronic states, 2 runs (108 to 157 atoms): 53 to 111 s each on 16 vCPUs (AMD EPYC, Intel Xeon).", "RPBE single point in our DFT code, with a search for lower electronic states, 2 runs (108 to 157 atoms): 44 to 64 s each on 16 vCPUs (AMD EPYC, Intel Xeon).", "HSE06-D3(BJ) single point in our DFT code, with a search for lower electronic states, 2 runs (108 to 157 atoms): 18 to 22 s each on one H200.", "ωB97M-V single point in our DFT code, with a search for lower electronic states, 2 runs (108 to 157 atoms): 39 to 41 s each on one H200.", "rev-vdW-DF2 single point of a molecule in our DFT code, with a search for lower electronic states (49 atoms): 34 s on 16 vCPUs (AMD EPYC).", "RPBE single point of a molecule in our DFT code, with a search for lower electronic states (49 atoms): 22 s on 16 vCPUs (AMD EPYC).", "HSE06-D3(BJ) single point of a molecule in our DFT code, with a search for lower electronic states (49 atoms): 12 s on one H200.", "ωB97M-V single point of a molecule in our DFT code, with a search for lower electronic states (49 atoms): 25 s on one H200.", "rev-vdW-DF2 single points on 3 structures in our DFT code, with a search for lower electronic states (157 atoms): 248 s on 16 vCPUs (AMD EPYC).", "RPBE single points on 3 structures in our DFT code, with a search for lower electronic states (157 atoms): 220 s on 16 vCPUs (Intel Xeon).", "HSE06-D3(BJ) single points on 3 structures in our DFT code, with a search for lower electronic states (157 atoms): 63 s on one H200.", "ωB97M-V single points on 3 structures in our DFT code, with a search for lower electronic states (157 atoms): 147 s on one H200.", "r²SCAN+rVV10 force constants by finite differences in our DFT code, 5 runs (49 to 157 atoms): 637 to 3,284 s each on 16 vCPUs (AMD EPYC, Intel Xeon)."]}